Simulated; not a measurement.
{"formula": "RbCaF3", "space_group": "Pm-3m", "property": "relaxed structure and ground state", "method": {"name": "rVV10", "program": "VASP 6.6.1", "in_general": "The crystal is relaxed with density functional theory in VASP, a plane-wave PAW code, using rVV10, a nonlocal van der Waals functional, with spin. DFT starts from a learned potential's guess (PET-MAD or PET-OMat) where that lies near the starting structure, and from the starting structure too where the guess goes far. A few collinear magnetic orders are tried wherever a moment survives, and the relaxation keeps the starting symmetry unless such an order lowers it. All this is at 0 K, for perfectly ordered crystals, without zero-point energy, spin–orbit coupling or a Hubbard U. VASP gives the energies, forces and stresses, and our own optimiser moves the atoms and the cell, with the stress corrected for the finite cutoff."}, "values": {"volume_Å3_per_atom": 17.81, "density_g_per_cm3": 3.4, "formation_energy_eV_per_atom": -3.625, "band_gap_eV": 6.22, "least_direct_gap_eV": 6.36, "magnetic_order": "none"}, "structure": {"cell": {"a": 4.466}, "sites": [["Rb", "1a", 0, 0, 0], ["Ca", "1b", 0.5, 0.5, 0.5], ["F", "3c", 0, 0.5, 0.5]], "relaxed_in": "rVV10", "starting_structure": "a measured one from the Crystallography Open Database", "before_relaxation": {"space_group": "Pm-3m", "cell": {"a": 4.445}, "sites": [["Rb", "1a", 0, 0, 0], ["Ca", "1b", 0.5, 0.5, 0.5], ["F", "3c", 0, 0.5, 0.5]]}}, "measured": ["Measured at an unlisted temperature: a = 4.445 Å (Journal of Physics C 14, 1713, 1981; COD 1530112). The relaxed volume is 1.4% larger."], "notes_on_the_results": {"notes": ["Relaxed RbCaF₃: space group Pm-3m, 5 atoms in the primitive cell, 17.81 Å³ per atom, 3.40 g/cm³", "Neighbours: Rb has 12 F at 3.16 Å [RbF₁₂ cuboctahedron]. Ca has 6 F at 2.23 Å [CaF₆ octahedron]. F has 2 Ca at 2.23 Å (180° apart) and 4 Rb at 3.16 Å. The shortest Rb–Ca distance is 3.87 Å.", "Formation energy: −3.625 eV per atom, from bcc Rb (space group Im-3m), fcc Ca (space group Fm-3m) and F₂ molecules.", "Magnetism: no moments survive from a start with parallel spins.", "Band gap (rVV10): 6.22 eV, indirect, from R to Γ. The least direct gap is 6.36 eV, at Γ."]}, "run_times": {"this_calculation": ["VASP, rVV10 single point, 2 runs (5 atoms): 18 s (256 k-points) and 39 s (54 k-points, spin-polarised, light settings) on 16 vCPUs.", "The learned potential PET-OMat, finite-difference Hessian to precondition DFT's relaxation (5 atoms): 6 s on 4 vCPUs (AMD EPYC).", "VASP, rVV10 relaxation (5 atoms, 54 k-points, 3 steps): 36 s on 16 vCPUs (Intel Xeon).", "VASP, rVV10 single point with band energies (5 atoms, 5×5×5 k-mesh, bands at 67 k-points): 26 s on 16 vCPUs (Intel Xeon).", "Together these used 32 vCPU-minutes."]}}